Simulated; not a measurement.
{"formula": "LaPtAuIn2", "space_group": "P4/nmm", "property": "relaxed structure and formation energy", "method": {"name": "r²SCAN", "program": "dft", "known_error": "On alloys and other crystals with few anions or none in our tests, it missed measured formation enthalpies by 0.05 eV per atom and volumes by 1.5% on average. Its competing phases and elements may have used any of our builds. Put on one zero, their energies agreed within 0.13 meV per atom in nine of ten, but about one magnetic run in fifty ended in another state."}, "notes": ["A learned potential took the relaxation's first steps, and DFT finished it. No distortion of lower symmetry was looked for, except any that an order of spins or orbitals brings, so the crystal may be unstable against one.", "The values with spin–orbit coupling rest on a further run, with no atom moved. All the others leave it out.", "The hull is built from a list of measured and predicted phases of these elements, in the same method. Most of those were relaxed by a learned potential and then loosely by DFT, which in a few left the potential's cell as it was.", "In our tests the cohesive energies of 22 transition metals missed by 0.4 eV per atom on average, and a compound carries its elements' errors in proportion.", "The states at the Fermi level are averaged over about 0.1 eV.", "A label such as In1 counts that element's sites, in the structure's order.", "The formation energy is relative to double hcp La, fcc Pt, fcc Au and tetragonal In.", "Our list of phases has no other structure of this formula, so none was compared."], "values": {"formation_energy_eV_per_atom": -0.798, "energy_above_hull_meV_per_atom": 41, "cohesive_energy_eV_per_atom": 4.36, "band_gap_eV": 0.0, "states_at_fermi_level_per_eV_per_atom": 0.55, "unenhanced_sommerfeld_coefficient_mJ_per_K2_per_mol_of_atoms": 1.29, "density_g_per_cm3": 10.76, "volume_Å3_per_atom": 23.48, "magnetic_order": "none", "formation_energy_with_spin_orbit_eV_per_atom": -0.794, "band_gap_with_spin_orbit_eV": 0.0, "states_at_fermi_level_with_spin_orbit_per_eV_per_atom": 0.57, "dimensions_of_bonding": 3, "is_polar": false, "nearest_neighbours_Å": {"Pt–In": 2.61, "Au–In": 2.74, "La–Pt": 3.46}, "neighbours": {"La": "4 Pt at 3.46 Å, 8 In (4 at 3.51 and 4 at 3.56 Å) and 4 Au at 3.68 Å", "Pt": "5 In (1 at 2.61 and 4 at 2.73 Å) and 4 La at 3.46 Å", "Au": "4 In at 2.74 Å, 4 Au at 3.23 Å and 4 La at 3.68 Å [distorted cuboctahedron]", "In1": "4 Pt at 2.73 Å, 4 In at 3.23 Å and 4 La at 3.56 Å [distorted cuboctahedron]", "In2": "1 Pt at 2.61 Å, 4 Au at 2.74 Å and 4 La at 3.51 Å"}, "lowest_mixture_of_other_formulas": [{"formula": "LaPt2In4", "space_group": "Pnma", "share_of_atoms": 0.333, "formation_energy_eV_per_atom": -0.797, "structure_is_from": "Alexandria"}, {"formula": "La4Au10In3", "space_group": "Cmce", "share_of_atoms": 0.324, "formation_energy_eV_per_atom": -0.781, "structure_is_by_analogy": true}, {"formula": "La2Pt3In4", "space_group": "Pnma", "share_of_atoms": 0.314, "formation_energy_eV_per_atom": -0.954, "structure_is_by_analogy": true}, {"formula": "La2Au3In4", "space_group": "P-62m", "share_of_atoms": 0.029, "formation_energy_eV_per_atom": -0.724, "structure_is_by_analogy": true}], "energy_above_that_mixture_meV_per_atom": 41}, "structure": {"origin_choice": 2, "cell": {"a": 4.575, "c": 11.217}, "sites": [["La", "2c", 0.25, 0.25, 0.257], ["Pt", "2c", 0.25, 0.25, 0.6325], ["Au", "2a", 0.75, 0.25, 0], ["In", "2b", 0.75, 0.25, 0.5], ["In", "2c", 0.25, 0.25, 0.8651]], "relaxed_in": "r²SCAN", "before_relaxation": {"source": "a calculated one from the Open Quantum Materials Database", "space_group": "P4/nmm", "origin_choice": 2, "cell": {"a": 4.592, "c": 11.253}, "sites": [["La", "2c", 0.25, 0.25, 0.257], ["Pt", "2c", 0.25, 0.25, 0.6325], ["Au", "2a", 0.75, 0.25, 0], ["In", "2b", 0.75, 0.25, 0.5], ["In", "2c", 0.25, 0.25, 0.8639]]}}, "notes_on_the_results": {"notes": ["No lower state came from starting with parallel or opposed spins."]}, "run_times": {"relaxation_and_ground_state": ["The learned potential PET-MAD, first guess at the structure, which DFT may not use (10 atoms): 14 s on 4 vCPUs (Intel Xeon).", "r²SCAN single point, 9 runs: from 9 s (10 atoms, 128 k-points, light settings) to 35 s (20 atoms, 64 k-points, spin-polarised, light settings) on 4 vCPUs (AMD EPYC), summing to 2.8 min.", "r²SCAN single point, 2 runs (20 atoms, 64 k-points, spin-polarised, light settings): 16 to 19 s each on 16 vCPUs (AMD EPYC).", "r²SCAN relaxation, 2 runs (10 atoms, 5 steps): 11 s (196 k-points) and 11 s (384 k-points) on 16 vCPUs (AMD EPYC).", "r²SCAN single point with band energies (10 atoms, 196 k-points, bands at 93 k-points): 8 s on 16 vCPUs (AMD EPYC).", "r²SCAN single point with density of states (10 atoms, 147 k-points, 1,176-point k-mesh for the density of states): 10 s on 16 vCPUs (AMD EPYC).", "r²SCAN+SOC single point with density of states (10 atoms, 147 k-points, 1,176-point k-mesh for the density of states): 32 s on 16 vCPUs (AMD EPYC).", "Together these used 41 vCPU-minutes."]}}